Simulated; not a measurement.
{"formula": "La4SnSbTe2", "space_group": "P2/m", "property": "relaxed structure and formation energy", "method": {"name": "r²SCAN+rVV10", "program": "dft"}, "notes": ["A learned potential took the relaxation's first steps, and DFT finished it. No distortion of lower symmetry was looked for, except any that an order of spins or orbitals brings, so the crystal may be unstable against one.", "The values with spin–orbit coupling rest on a further run, with no atom moved. All the others leave it out.", "The hull is built from a list of measured and predicted phases of these elements, in the same method. Most of those were relaxed by a learned potential and then loosely by DFT, which in a few left the potential's cell as it was.", "The states at the Fermi level are averaged over about 0.1 eV.", "A label such as La1 counts that element's sites, in the structure's order.", "Our list of phases has no other structure of this formula, so none was compared."], "structure": {"cell": {"a": 7.979, "b": 4.613, "c": 7.988, "beta": 109.5}, "sites": [["La", "2m", 0.2399, 0, 0.7489], ["La", "2n", 0.2399, 0.5, 0.2447], ["Sn", "1a", 0, 0, 0], ["Sb", "1f", 0, 0.5, 0.5], ["Te", "1e", 0.5, 0.5, 0], ["Te", "1g", 0.5, 0, 0.5]], "relaxed_in": "r²SCAN+rVV10", "before_relaxation": {"source": "a calculated one from the Alexandria database", "space_group": "P2/m", "cell": {"a": 7.989, "b": 4.628, "c": 8.008, "beta": 109.52}, "sites": [["La", "2m", 0.2408, 0, 0.7488], ["La", "2n", 0.2408, 0.5, 0.2453], ["Sn", "1a", 0, 0, 0], ["Sb", "1f", 0, 0.5, 0.5], ["Te", "1e", 0.5, 0.5, 0], ["Te", "1g", 0.5, 0, 0.5]]}}, "values": {"formation_energy_eV_per_atom": -1.587, "energy_above_hull_meV_per_atom": 2, "cohesive_energy_eV_per_atom": 5.11, "band_gap_eV": 0.0, "states_at_fermi_level_per_eV_per_atom": 0.3, "unenhanced_sommerfeld_coefficient_mJ_per_K2_per_mol_of_atoms": 0.71, "density_g_per_cm3": 6.3, "volume_Å3_per_atom": 34.64, "magnetic_order": "none", "formation_energy_with_spin_orbit_eV_per_atom": -1.587, "band_gap_with_spin_orbit_eV": 0.0, "states_at_fermi_level_with_spin_orbit_per_eV_per_atom": 0.3, "dimensions_of_bonding": 3, "is_polar": false, "nearest_neighbours_Å": {"La–Sn": 3.2, "La–Sb": 3.22, "La–Te": 3.29}, "neighbours": {"La1": "1 Sn at 3.20 Å, 2 Sb at 3.22 Å and 3 Te (2 at 3.30 and 1 at 3.32 Å)", "La2": "2 Sn at 3.21 Å, 1 Sb at 3.23 Å and 3 Te (1 at 3.29 and 2 at 3.31 Å)", "Sn": "6 La (2 at 3.20 and 4 at 3.21 Å) [octahedron]", "Sb": "6 La (4 at 3.22 and 2 at 3.23 Å) [octahedron]", "Te1": "6 La (2 at 3.29 and 4 at 3.30 Å) [TeLa₆ octahedron]", "Te2": "6 La (4 at 3.31 and 2 at 3.32 Å) [TeLa₆ octahedron]"}, "lowest_mixture_of_other_formulas": [{"formula": "La3SnTe2", "space_group": "C2/c", "share_of_atoms": 0.675, "formation_energy_eV_per_atom": -1.605, "structure_is_from": "Alexandria"}, {"formula": "La6Sb5Te", "space_group": "C2/m", "share_of_atoms": 0.3, "formation_energy_eV_per_atom": -1.609, "structure_is_from": "Alexandria"}, {"formula": "LaSn", "space_group": "Cmcm", "share_of_atoms": 0.025, "formation_energy_eV_per_atom": -0.943, "structure_is_from": "the Materials Project"}], "energy_above_that_mixture_meV_per_atom": 2}, "notes_on_the_results": {"notes": ["Through its 3 Te, each La shares edges with 3 La, and corners with 9 La (La–Te–La 88 to 180°). That count leaves out Sn and Sb.", "The formation energy is relative to double hcp La, grey Sn, rhombohedral Sb and trigonal Te.", "No lower state came from starting with parallel spins."], "on_the_method": {"known_error": "On compounds with a large volume per atom in our tests, it missed measured formation enthalpies by 0.06 eV per atom and volumes by 1.7% on average. Its competing phases and elements may have used any of our builds. Put on one zero, their energies agreed within 0.13 meV per atom in nine of ten, but about one magnetic run in fifty ended in another state."}}, "run_times": {"relaxation_and_ground_state": ["The learned potential PET-MAD, first guess at the structure, which DFT may not use (8 atoms): 10 s on 4 vCPUs (AMD EPYC).", "r²SCAN+rVV10 single point, 2 runs (8 atoms): 14 s (120 k-points, light settings) and 23 s (32 k-points, spin-polarised) on 4 vCPUs (AMD EPYC).", "r²SCAN+rVV10 single point, 3 runs (8 atoms): from 9 s (120 k-points, spin-polarised, light settings) to 14 s (336 k-points) on 16 vCPUs (AMD EPYC), summing to 32 s.", "r²SCAN+rVV10 relaxation (8 atoms, 128 k-points, 5 steps): 15 s on 16 vCPUs (AMD EPYC).", "r²SCAN+rVV10 single point with band energies (8 atoms, 150 k-points, bands at 236 k-points): 20 s on 16 vCPUs (AMD EPYC).", "r²SCAN+rVV10 single point with density of states (8 atoms, 80 k-points, 640-point k-mesh for the density of states): 11 s on 16 vCPUs (AMD EPYC).", "r²SCAN+rVV10+SOC single point with density of states (8 atoms, 80 k-points, 640-point k-mesh for the density of states): 55 s on 16 vCPUs (AMD EPYC).", "Together these used 39 vCPU-minutes."]}}